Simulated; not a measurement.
{"formula": "Sr4MgIn", "space_group": "C2/c", "property": "Bader charges", "method": {"name": "r²SCAN, with Bader's analysis of the density", "program": "our DFT code", "known_error": "In our tests on over 100 crystals, our DFT code's and VASP's mean charges of an element differed by 0.01 e in the median, and by about 0.3 e at most, in perchlorates, where our DFT code's match a calculation with all the electrons."}, "notes": ["Sites are numbered by element in the order of the structure's list, and are given only where an element's atoms differ by 0.05 e or more.", "A Bader charge is not an oxidation state: in a salt it's usually smaller, and in an alloy it also counts how the atoms share the space.", "Our own script averages the atoms' charges, and gives any maximum of the density on a bond between two like atoms of a non-metal or metalloid to those atoms.", "Electrons between the atoms, as in an electride, count as an atom's unless the density has a maximum there."], "caution": "The crystal's structure or ground state is in some doubt; see the notes after the results.", "structure": {"cell": {"a": 10.828, "b": 15.878, "c": 7.485, "beta": 123.45}, "sites": [["Sr", "8f", 0.1362, 0.1866, 0.103], ["Sr", "8f", 0.1851, 0.4428, 0.2563], ["Mg", "4e", 0, 0.0032, 0.25], ["In", "4e", 0, 0.6356, 0.25]], "relaxed_in": "r²SCAN", "starting_structure": "a calculated one from the Alexandria database"}, "values": {"mean_charges_e": {"Sr": 1.1, "Mg": -1.71, "In": -2.71}, "charges_of_unlike_sites_e": {"Sr1": 1.15, "Sr2": 1.06}, "mean_basin_volumes_Å3": {"Sr": 31.3, "Mg": 63.8, "In": 79.6}}, "ground_state": {"method": "r²SCAN", "program": "our DFT code", "energy_above_hull_meV_per_atom": 87, "magnetic_order": "ferromagnetic", "kind_of_order_is_decided_in_this_method": false}, "notes_on_the_results": {"notes": ["The remaining notes are on the crystal's structure and ground state.", "Another structure of this formula, one from Alexandria in space group P4/mmm, lies 38 meV per atom below the crystal.", "The magnetic order is undecided, since a rougher run with opposed spins, which are slight within the atomic spheres, ended near or below parallel spins and wasn't followed up. DFT often gives a metal weak moments that the real one lacks, so this one's may not be real."]}, "run_times": {"this_property": ["Our DFT code, r²SCAN single point with Bader charges, 2 runs (12 atoms, 160 k-points, spin-polarised): 2.6 to 4.2 min each on 16 vCPUs."]}}